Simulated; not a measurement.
{"material": "amorphous SiO₂/largely crystalline HfO₂ with an oxide layer of 50% Sm and 50% Te", "family": "dipole layers between amorphous silica and largely crystalline hafnia", "design": {"dopant": "Sm", "codopant": "Te", "share": 50}, "added_cations_1e14_per_cm2": {"Sm": 3.63, "Te": 3.63}, "method": "Learned potentials made this structure. NEP89 quenched the two films, and PET-MAD relaxed them, and then, with every mass set to 25 u, melted the middle of the stack at 5000 K, held it at 3200 K for 4.5 ps, cooled it to 1400 K in 9 ps and then to 100 K, and relaxed it. r²SCAN in our DFT code at 500 eV (PAW, Γ point, dipole correction) then relaxed it for up to 12 steps, towards 0.12 eV/Å. Atoms tagged 0 stayed where the potentials put them, and those tagged 2 moved as one body. The undoped stacks' and crystalline oxides' values were calculated beforehand in our DFT code, with the same PAW files. A threshold shift is the vacuum step of a blank, which is the same stack with a layer of HfO₂, less this stack's. The learned potential is poor for open 4f shells, so it melted Y in place of Sm, and only the DFT relaxation tells the two apart. There Sm is trivalent, with its 4f electrons held in the core, so their levels are left out of the gap.", "check_against_measurements": "This method missed its check: for six elements, differences between mean shifts were 0.32 V off, where 0.25 was allowed and predicting no change gives 0.44. That supports a large change's direction, and not its size. The other quantities are unchecked. No measured shift was compared for Sm. No measured shift was compared for Te.", "limits": "There is no silicon channel, gate metal or fixed charge, and the layer was put at the interface by hand. The potentials have no explicit long-range electrostatics. PET-MAD's energies favour large dipoles more than r²SCAN's do, so it probably exaggerates differences between layers. The slab's free faces can set its gap. The melt's height is fixed by an assumed volume for each oxide, which the added thickness mostly repeats.", "note": "This is one small glass. Its step scatters from glass to glass by 0.6 to 1.2 V, depending on the layer, so only the mean of many is a prediction. A state's shares are as our DFT code divides it among the atoms, and another division would give other shares.", "caution": "Some of these results are doubtful; see the notes after them.", "zero_of_the_shifts": "The blank only adds HfO₂ to HfO₂, which should shift nothing, yet its vacuum step lies 0.26 ± 0.05 V from that of the stack with no layer, for an unknown cause. So the zero of these shifts is unsure by about that much, and those from the blank were mostly more negative than the measured ones.", "threshold_shift_of_all_cells_V": {"mean": -0.492, "standard_error": 0.078, "cells": 128, "mean_from_the_stack_with_no_layer": -0.228}, "r2SCAN": {"vacuum_step_hafnia_less_silica_eV": -0.346, "slab_gap_eV": 2.132, "highest_filled_state_shares": {"Si": 0.0, "O": 0.94, "Hf": 0.03, "Sm": 0.02, "Te": 0.0}, "lowest_empty_state_shares": {"Si": 0.01, "O": 0.45, "Hf": 0.0, "Sm": 0.01, "Te": 0.53}, "threshold_shift_V": -1.586, "largest_force_left_eV_per_angstrom": 1.616, "dopants": {"Sm": {"effective_coordination_number": 5.22, "oxygen_bond_angstrom": 2.353, "share_of_its_oxygens_on_Si": 0.5, "share_of_its_oxygens_on_Hf": 0.5}, "Te": {"effective_coordination_number": 3.35, "oxygen_bond_angstrom": 1.931, "share_of_its_oxygens_on_Si": 0.15, "share_of_its_oxygens_on_Hf": 0.62}}, "Si_O_Si_bridges": 41, "oxygens_on_one_Si": 14, "O_O_bonds": 0}, "structure_from_the_learned_potentials": {"cell_angstrom": [10.5, 10.5, 30.0], "elements": "Si O O O O Si Si O O O Si O Si O O Si Si O Si Si O O O O O O O Si O O Si O O O O O O O Si O Si Si O O Si O Si O O O O Si O O O O Si O O O Si O O Si O O Si O O Si Si Si O Hf Hf O O O O O O O O Hf O Hf O O O O O Hf O Hf O Hf O O O O O Hf Hf O O Hf Hf O O O O O Hf Hf O O O O Hf Hf O O O O Hf Hf O O O O Hf Hf O O Hf Hf O Hf Hf O O O Hf O O Sm O O O O O O O O O Sm O O Sm O Sm O Te Te Te Te", "tags": "0000010110110111001010101011001011000011011001010110110111100001101001002212221211111122212121211221211122121112221111221221121112222221122122111111111111111111111111", "positions_angstrom": [[2.89, 8.423, 5.978], [7.888, 6.806, 6.327], [8.286, 2.009, 7.305], [9.665, 8.575, 5.83], [4.387, 8.602, 5.403], [7.755, 9.312, 17.336], [6.776, 9.222, 8.86], [4.275, 3.8, 9.72], [8.727, 5.273, 16.421], [8.072, 8.752, 7.996], [0.426, 10.5, 12.718], [0.14, 6.165, 10.601], [1.938, 3.24, 7.045], [7.194, 0.204, 9.36], [7.926, 10.497, 14.183], [9.547, 5.12, 9.964], [1.843, 8.073, 8.52], [3.144, 2.26, 6.566], [7.674, 4.175, 16.982], [1.388, 6.0, 6.52], [5.951, 2.185, 10.728], [4.971, 0.527, 5.813], [1.883, 9.872, 12.219], [1.742, 9.541, 5.621], [7.105, 8.307, 12.83], [8.966, 5.626, 8.515], [10.092, 3.561, 10.053], [8.436, 9.086, 13.604], [0.643, 9.047, 7.978], [0.4, 2.81, 6.741], [9.973, 1.919, 10.295], [2.182, 4.626, 6.282], [4.427, 8.763, 12.097], [8.504, 7.873, 17.249], [7.006, 9.18, 5.568], [5.868, 2.868, 6.258], [1.496, 6.551, 8.052], [10.315, 5.756, 6.223], [2.9, 8.734, 12.733], [6.303, 8.427, 10.21], [8.16, 8.385, 6.402], [7.04, 0.994, 10.742], [3.456, 1.001, 19.01], [10.125, 0.452, 6.351], [8.85, 5.644, 6.891], [2.159, 3.067, 11.193], [0.329, 9.528, 6.44], [1.964, 8.067, 10.096], [4.987, 1.571, 8.317], [6.488, 9.378, 16.36], [2.896, 8.496, 14.304], [9.874, 1.693, 7.322], [0.286, 1.272, 11.574], [6.425, 0.01, 11.839], [2.157, 7.042, 5.543], [10.499, 4.359, 12.911], [6.032, 8.934, 11.776], [2.62, 5.523, 10.404], [8.324, 5.118, 11.068], [5.635, 9.435, 7.733], [4.702, 1.822, 6.724], [6.578, 3.609, 8.619], [3.113, 8.473, 7.595], [1.65, 6.688, 10.904], [9.67, 9.461, 12.514], [1.97, 3.516, 8.63], [2.722, 3.992, 9.97], [10.328, 1.296, 8.807], [8.047, 4.34, 6.427], [5.417, 2.77, 9.342], [7.188, 3.207, 7.149], [5.518, 9.542, 6.12], [3.482, 2.126, 22.769], [10.481, 0.656, 24.162], [1.624, 7.622, 19.055], [6.977, 2.126, 22.774], [5.226, 4.613, 24.539], [5.232, 7.054, 24.59], [6.929, 1.353, 19.038], [5.233, 9.863, 24.535], [1.685, 0.837, 20.705], [5.092, 6.044, 20.614], [8.64, 8.823, 21.005], [3.438, 10.114, 20.485], [7.006, 6.43, 19.118], [10.42, 4.787, 20.369], [10.478, 4.654, 22.582], [10.476, 7.377, 22.777], [10.487, 9.905, 22.578], [8.89, 0.85, 20.382], [1.734, 9.86, 24.533], [7.122, 4.865, 20.454], [3.479, 4.654, 22.584], [3.323, 4.931, 20.4], [10.479, 2.128, 22.776], [5.079, 2.158, 19.314], [5.253, 8.704, 20.81], [3.48, 7.375, 22.779], [8.727, 4.613, 24.538], [1.606, 6.024, 20.532], [6.984, 7.373, 22.771], [1.759, 2.216, 19.169], [8.753, 7.49, 19.373], [10.472, 3.353, 18.888], [1.734, 1.802, 24.586], [3.482, 0.656, 24.16], [3.008, 6.451, 14.46], [8.726, 7.058, 24.597], [8.143, 2.62, 16.605], [8.689, 0.148, 17.148], [8.837, 6.04, 20.787], [3.486, 9.9, 22.579], [6.98, 5.907, 24.166], [8.728, 3.243, 23.064], [5.375, 3.54, 20.805], [3.383, 8.797, 18.972], [4.655, 1.701, 14.782], [2.282, 1.766, 16.717], [6.979, 0.658, 24.165], [8.729, 8.493, 23.062], [5.212, 0.726, 20.792], [1.727, 4.61, 24.538], [8.734, 9.866, 24.53], [7.669, 3.908, 18.64], [8.862, 1.972, 18.572], [1.729, 8.491, 23.062], [4.838, 6.48, 14.954], [1.753, 8.751, 20.911], [7.279, 9.16, 18.909], [5.227, 1.806, 24.592], [5.229, 3.246, 23.064], [5.233, 8.491, 23.063], [1.723, 7.052, 24.592], [6.98, 9.903, 22.581], [10.475, 5.906, 24.167], [7.07, 10.35, 20.519], [1.699, 3.492, 20.878], [1.73, 3.244, 23.062], [3.477, 5.905, 24.169], [0.553, 0.48, 14.242], [8.728, 1.806, 24.591], [6.981, 4.651, 22.583], [0.02, 10.19, 20.518], [3.414, 3.532, 18.93], [8.928, 7.961, 14.662], [0.747, 10.461, 16.457], [6.281, 4.689, 16.396], [0.281, 0.892, 18.481], [1.669, 5.913, 15.686], [2.809, 4.644, 13.343], [8.466, 1.732, 10.887], [8.705, 3.543, 20.958], [1.176, 8.439, 17.073], [10.382, 8.776, 19.193], [7.796, 5.445, 13.716], [6.744, 0.966, 15.661], [2.182, 7.191, 12.371], [10.391, 6.296, 18.669], [6.908, 6.622, 15.452], [5.234, 2.098, 17.249], [10.302, 6.799, 16.285], [3.373, 6.317, 18.806], [5.032, 7.423, 19.209], [3.854, 2.748, 16.116], [8.496, 4.136, 12.713], [1.638, 3.264, 13.023]]}, "structure_after_r2SCAN": {"cell_angstrom": [10.5, 10.5, 30.0], "elements": "Si O O O O Si Si O O O Si O Si O O Si Si O Si Si O O O O O O O Si O O Si O O O O O O O Si O Si Si O O Si O Si O O O O Si O O O O Si O O O Si O O Si O O Si O O Si Si Si O Hf Hf O O O O O O O O Hf O Hf O O O O O Hf O Hf O Hf O O O O O Hf Hf O O Hf Hf O O O O O Hf Hf O O O O Hf Hf O O O O Hf Hf O O O O Hf Hf O O Hf Hf O Hf Hf O O O Hf O O Sm O O O O O O O O O Sm O O Sm O Sm O Te Te Te Te", "tags": "0000010110110111001010101011001011000011011001010110110111100001101001002212221211111122212121211221211122121112221111221221121112222221122122111111111111111111111111", "positions_angstrom": [[2.89, 8.423, 5.978], [7.888, 6.806, 6.327], [8.286, 2.009, 7.305], [9.665, 8.575, 5.83], [4.387, 8.602, 5.403], [7.642, 9.157, 17.054], [6.776, 9.222, 8.86], [4.292, 3.84, 9.671], [8.569, 5.137, 16.445], [8.072, 8.752, 7.996], [0.429, 10.514, 12.599], [0.096, 6.183, 10.599], [1.938, 3.24, 7.045], [7.201, 0.202, 9.36], [7.922, 10.625, 13.949], [9.528, 5.109, 9.97], [1.843, 8.073, 8.52], [3.144, 2.26, 6.566], [7.486, 3.996, 16.782], [1.388, 6.0, 6.52], [5.951, 2.195, 10.723], [4.971, 0.527, 5.813], [1.897, 9.863, 12.166], [1.742, 9.541, 5.621], [7.138, 8.323, 12.795], [8.966, 5.626, 8.515], [10.11, 3.568, 9.994], [8.481, 9.2, 13.473], [0.643, 9.047, 7.978], [0.4, 2.81, 6.741], [9.966, 1.938, 10.276], [2.182, 4.626, 6.282], [4.425, 8.711, 12.101], [8.352, 7.697, 17.019], [7.006, 9.18, 5.568], [5.868, 2.868, 6.258], [1.496, 6.551, 8.052], [10.315, 5.756, 6.223], [2.888, 8.724, 12.722], [6.295, 8.413, 10.192], [8.16, 8.385, 6.402], [7.037, 1.0, 10.742], [3.338, 0.979, 18.816], [10.125, 0.452, 6.351], [8.85, 5.644, 6.891], [2.269, 2.973, 11.165], [0.329, 9.528, 6.44], [1.966, 8.046, 10.088], [4.987, 1.571, 8.317], [6.392, 9.194, 16.047], [2.85, 8.456, 14.284], [9.874, 1.693, 7.322], [0.336, 1.291, 11.491], [6.354, 0.006, 11.79], [2.157, 7.042, 5.543], [10.649, 4.203, 12.794], [6.019, 8.92, 11.759], [2.558, 5.488, 10.396], [8.346, 5.015, 11.109], [5.635, 9.435, 7.733], [4.702, 1.822, 6.724], [6.578, 3.609, 8.619], [3.113, 8.473, 7.595], [1.615, 6.672, 10.891], [9.663, 9.507, 12.309], [1.97, 3.516, 8.63], [2.738, 3.967, 9.965], [10.328, 1.296, 8.807], [8.047, 4.34, 6.427], [5.417, 2.777, 9.342], [7.188, 3.207, 7.149], [5.518, 9.542, 6.12], [3.341, 2.045, 22.52], [10.34, 0.575, 23.913], [1.495, 7.569, 18.834], [6.836, 2.044, 22.524], [5.085, 4.532, 24.29], [5.091, 6.973, 24.34], [6.785, 1.22, 18.803], [5.092, 9.782, 24.286], [1.548, 0.777, 20.47], [4.959, 6.022, 20.351], [8.509, 8.717, 20.747], [3.289, 10.092, 20.264], [6.875, 6.407, 18.879], [10.347, 4.798, 20.154], [10.337, 4.572, 22.332], [10.335, 7.296, 22.527], [10.346, 9.824, 22.328], [8.684, 0.766, 20.325], [1.593, 9.779, 24.284], [6.914, 4.877, 20.215], [3.338, 4.573, 22.334], [3.217, 4.862, 20.165], [10.338, 2.047, 22.526], [4.977, 2.11, 19.115], [5.143, 8.64, 20.532], [3.339, 7.294, 22.53], [8.586, 4.532, 24.288], [1.517, 5.989, 20.344], [6.843, 7.292, 22.521], [1.618, 2.173, 18.922], [8.633, 7.417, 19.136], [10.372, 3.432, 18.662], [1.593, 1.72, 24.336], [3.341, 0.574, 23.911], [2.971, 6.396, 14.361], [8.584, 6.976, 24.347], [8.104, 2.476, 16.605], [8.599, -0.074, 16.803], [8.684, 5.942, 20.554], [3.345, 9.818, 22.329], [6.839, 5.826, 23.917], [8.587, 3.162, 22.815], [5.191, 3.508, 20.599], [3.266, 8.754, 18.758], [4.222, 1.642, 14.632], [1.999, 1.772, 16.698], [6.838, 0.577, 23.915], [8.588, 8.412, 22.812], [5.074, 0.674, 20.59], [1.586, 4.528, 24.288], [8.592, 9.785, 24.28], [7.179, 3.827, 18.438], [8.686, 2.133, 18.744], [1.588, 8.41, 22.812], [4.789, 6.408, 14.834], [1.576, 8.706, 20.657], [7.168, 9.079, 18.628], [5.086, 1.725, 24.342], [5.088, 3.164, 22.815], [5.092, 8.41, 22.813], [1.582, 6.971, 24.342], [6.839, 9.822, 22.332], [10.334, 5.824, 23.918], [6.894, 10.23, 20.27], [1.589, 3.446, 20.635], [1.589, 3.162, 22.812], [3.336, 5.824, 23.92], [0.487, 0.509, 14.109], [8.586, 1.725, 24.342], [6.84, 4.57, 22.333], [-0.133, 10.141, 20.266], [3.307, 3.5, 18.675], [9.105, 8.218, 14.586], [0.244, 10.316, 16.352], [6.225, 4.376, 15.864], [-0.014, 0.929, 18.442], [1.645, 5.611, 15.478], [2.909, 4.667, 13.126], [8.465, 1.748, 10.891], [8.537, 3.402, 20.567], [1.103, 8.244, 16.852], [10.238, 8.782, 18.866], [8.462, 5.717, 13.727], [6.626, 0.948, 15.522], [2.147, 7.184, 12.347], [10.301, 6.255, 18.504], [6.883, 6.607, 15.301], [5.03, 2.039, 17.048], [10.242, 6.598, 16.028], [3.236, 6.275, 18.574], [4.87, 7.402, 18.931], [3.582, 2.701, 16.024], [8.693, 4.183, 12.814], [1.845, 3.184, 13.007]]}, "notes_on_the_results": {"known_limit": "Where our DFT code holds a lanthanide's 4f shell in the core, it uses pslibrary's PAW files with an added f projector. That projector was set by agreement with VASP, so a repeat in VASP isn't wholly independent. "}, "run_times": ["melt and quench of 2 cells with the learned potential PET-MAD, 64 runs (166 atoms): 2,149 to 7,914 s each on 4 vCPUs (AMD EPYC, Intel Xeon).", "r²SCAN relaxation in our DFT code, 128 runs (166 atoms): 129 to 959 s each on 16 vCPUs (AMD EPYC, Intel Xeon).", "HSE06 single point in our DFT code, 4 runs (166 atoms): 522 to 1,186 s each on 16 vCPUs (AMD EPYC, Intel Xeon)."]}